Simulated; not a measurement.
{"formula": "Zn2Ga4Al3", "space_group": "P3m1", "property": "electric field gradients and quadrupole couplings", "method": {"name": "r²SCAN", "program": "dft", "known_error": "In our tests on 74 crystals, 83 quadrupole couplings of various elements lay typically 10% from the measured ones, and within 25% four times in five, though small ones can be far off."}, "caution": "Some of these results are doubtful; see the notes after them.", "values": {"sites": null}, "structure": {"cell": {"a": 2.859, "c": 21.111}, "sites": [["Zn", "1a", 0, 0, 0], ["Zn", "1a", 0, 0, 0.2096], ["Ga", "1a", 0, 0, 0.331], ["Ga", "1a", 0, 0, 0.5519], ["Ga", "1b", "1/3", "2/3", 0.6685], ["Ga", "1b", "1/3", "2/3", 0.8917], ["Al", "1a", 0, 0, 0.7799], ["Al", "1b", "1/3", "2/3", 0.1053], ["Al", "1b", "1/3", "2/3", 0.4404]], "relaxed_in": "r²SCAN", "starting_structure": "a calculated one from the Alexandria database"}, "ground_state": {"method": "r²SCAN", "program": "dft", "energy_above_hull_meV_per_atom": 123, "magnetic_order": "none"}, "notes_on_the_results": {"notes": ["The gradients are for atoms at rest. Vzz is the tensor's principal value of largest size, in 10²¹ V/m², and η its asymmetry. C_Q is the size of eQVzz/h, for ²⁷Al, which has spin 5/2 and Q = +146.6 mb (Stone, IAEA, INDC(NDS)-0833, 2021). A site's number counts its element's sites in the structure's order. None is given as a value, since a gradient at Al didn't settle.", "At Al1, Vzz = +1.05 along c and η = 0, so ²⁷Al has C_Q = 3.71 MHz and its highest NQR line at 1.11 MHz. A coarser mesh of k-points changes it by 7%.", "The gradient at Al2 didn't settle, since its Vzz of about +0.10 changes by 0.05 on a coarser mesh of k-points.", "At Al3, Vzz = +0.76 along c and η = 0, so ²⁷Al has C_Q = 2.70 MHz and its highest NQR line at 0.809 MHz. A coarser mesh of k-points changes it by 5%.", "By Löwdin's projections, Al1's p orbital along the axis of Vzz holds 0.58 electrons, and the two across it 0.66 each on average; Al3's p orbital along the axis of Vzz holds 0.60 electrons, and the two across it 0.66 each on average. These counts move charge from anions to cations, so they compare only between sites with like neighbours, and to about 0.03 electron. In our tests an imbalance of under 0.2 electron followed the gradient poorly.", "Vzz at other sites: Zn1 −1.04, Zn2 −2.36, Ga1 −4.19, Ga2 −0.89, Ga3 −0.95, Ga4 −2.01. Vzz at Ga3 is unsure, since it changes much with the k-points.", "At another element's site that isn't called unsure, a coarser mesh of k-points may change the gradient by up to a quarter, or by 0.04 × 10²¹ V/m² where it is small."]}, "run_times": {"this_property": ["r²SCAN single point with electric field gradients, 2 runs (9 atoms): 10 s (1,452 k-points) and 19 s (3,136 k-points) on 16 vCPUs (AMD EPYC).", "r²SCAN single point (9 atoms, 867 k-points): 32 s on 4 vCPUs (AMD EPYC).", "Together these used 9.9 vCPU-minutes."]}}